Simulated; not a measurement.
{"formula": "AgGaGeSe4", "space_group": "I-4", "property": "large polarons", "method": {"name": "r²SCAN+rVV10, by Fröhlich's model and Feynman's solution of it, from the band masses, the Born charges and the vibrations at Γ, with the response to a field in r²SCAN", "program": "dft", "known_error": "In our tests on six simple semiconductors and halides, the electrons' coupling lay within 20% of the value that follows from measurements in five (listed by Devreese, arXiv:cond-mat/0004497) and was half of it in CuCl (whose measured phonon we took from memory), and holes, edges of d or f bands and compounds of Pb, Bi or Po weren't tested."}, "notes": ["Spin–orbit coupling is left out. Where an edge is made of the levels of Se, other than s levels, it can change that carrier's mass severalfold, and the other values change with the mass.", "Masses are in electron masses, at the polar phonons' energy from each band edge, and α is the Fröhlich coupling. The model leaves out short-range forces, which can trap a carrier whatever its α.", "Here k is in the reciprocal vectors of the cell that is given.", "The remaining notes are on the crystal's structure and ground state.", "r²SCAN+rVV10 puts Cu's and Ag's filled d levels too high, so such a compound's gap is typically 0.6 to 1.1 eV too narrow, and can close."], "structure": {"cell": {"a": 5.765, "c": 10.458}, "sites": [["Ag", "2a", 0, 0, 0], ["Ga", "2c", 0, 0.5, 0.25], ["Ge", "2b", 0, 0, 0.5], ["Se", "8g", 0.2207, 0.2409, 0.6383]], "relaxed_in": "r²SCAN+rVV10", "starting_structure": "a calculated one, made by putting other elements into a structure from the Materials Project or the Crystallography Open Database and relaxing it with the learned potential PET-OMat"}, "values": {"electron_frohlich_coupling": 0.334, "electron_polaron_binding_meV": 8.5, "electron_polaron_mass_m_e": 0.19, "hole_frohlich_coupling": null, "hole_polaron_binding_meV": null, "hole_polaron_mass_m_e": null, "mean_longitudinal_polar_phonon_meV": 25}, "ground_state": {"method": "r²SCAN+rVV10", "program": "dft", "energy_above_hull_meV_per_atom": 0, "magnetic_order": "none"}, "notes_on_the_results": {"notes": ["ε∞ is 7.71 and ε₀ is 10.3, and 1/ε∞ − 1/ε₀, as a mean over directions, is 0.0327. The longitudinal polar modes that screen most lie between 15 and 36 meV.", "Electrons, at Γ: the conductivity mass is 0.18, and α uses ⟨√m⟩² = 0.18. Summed over the polar modes, α is 0.33, and with a mean phonon of 25 meV the length √(ħ/2mω) is 28.7 Å. The polaron is bound by 8.5 meV, and its mass is 0.19.", "Holes, at a point near k = (0.06, 0.63, 0): the conductivity mass is 1.3, and α uses ⟨√m⟩² = 1.5. Summed over the polar modes, α is 0.98, and with a mean phonon of 25 meV the length √(ħ/2mω) is 9.9 Å. The polaron is bound by 25.1 meV, and its mass is 1.6. With the band's anisotropy, the coupling is taken to add to the polaron's mass as α = 1.11 would in a round band. By direction and band, the masses run from about 0.73 to 3.2 or more, so one mass stands for them only roughly. None of these numbers for the holes counts as a value, since in r²SCAN+rVV10 another valley at Γ, or a flat stretch of the band, lies within 0.05 eV of their edge, and the model leaves that out."]}, "run_times": {"this_property": ["r²SCAN+rVV10 finite-difference Γ-point phonons with their ground state (7 atoms, 5×5×5 k-mesh): 55 s on 16 vCPUs (AMD EPYC).", "r²SCAN DFPT permittivity and Born charges with their ground state (7 atoms, 5×5×5 k-mesh, further k-points of its own for the field's response): 25 s on 16 vCPUs (AMD EPYC).", "r²SCAN+rVV10 single point with band energies, 4 runs (7 atoms, 4×4×4 k-mesh): from 6 s (bands at 3 k-points) to 12 s (bands at 49 k-points) on 4 vCPUs (AMD EPYC), summing to 32 s.", "r²SCAN+rVV10 single point with band energies (7 atoms, 4×4×4 k-mesh, bands at 197 k-points): 13 s on 16 vCPUs (AMD EPYC).", "Together these used 27 vCPU-minutes."]}}